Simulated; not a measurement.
{"formula": "TaAl2", "space_group": "Cmcm", "property": "relaxed structure and formation energy", "method": {"name": "r²SCAN", "program": "dft", "known_error": "On alloys and other crystals with few anions or none in our tests, it missed measured formation enthalpies by 0.05 eV per atom and volumes by 1.5% on average. Its competing phases and elements may have used any of our builds. Put on one zero, their energies agreed within 0.13 meV per atom in nine of ten, but about one magnetic run in fifty ended in another state."}, "notes": ["A learned potential took the relaxation's first steps, and DFT finished it. No distortion of lower symmetry was looked for, except any that an order of spins or orbitals brings, so the crystal may be unstable against one.", "The values with spin–orbit coupling rest on a further run, with no atom moved. All the others leave it out.", "The hull is built from a list of measured and predicted phases of these elements, in the same method. Most of those were relaxed by a learned potential and then loosely by DFT, which in a few left the potential's cell as it was.", "In our tests the cohesive energies of 22 transition metals missed by 0.4 eV per atom on average, and a compound carries its elements' errors in proportion.", "The states at the Fermi level are averaged over about 0.1 eV.", "A label such as Al1 counts that element's sites, in the structure's order.", "The formation energy is relative to bcc Ta and fcc Al."], "structure": {"cell": {"a": 3.904, "b": 13.186, "c": 3.768}, "sites": [["Ta", "4c", 0, 0.0863, 0.25], ["Al", "4c", 0, 0.4241, 0.25], ["Al", "4c", 0, 0.7499, 0.25]], "relaxed_in": "r²SCAN", "before_relaxation": {"source": "a calculated one from the Alexandria database", "space_group": "Cmcm", "cell": {"a": 3.905, "b": 13.301, "c": 3.795}, "sites": [["Ta", "4c", 0, 0.087, 0.25], ["Al", "4c", 0, 0.4245, 0.25], ["Al", "4c", 0, 0.7502, 0.25]]}}, "values": {"formation_energy_eV_per_atom": -0.293, "energy_above_hull_meV_per_atom": 63, "cohesive_energy_eV_per_atom": 5.34, "band_gap_eV": 0.0, "states_at_fermi_level_per_eV_per_atom": 0.28, "unenhanced_sommerfeld_coefficient_mJ_per_K2_per_mol_of_atoms": 0.66, "density_g_per_cm3": 8.04, "volume_Å3_per_atom": 16.17, "magnetic_order": "none", "formation_energy_with_spin_orbit_eV_per_atom": -0.294, "band_gap_with_spin_orbit_eV": 0.0, "states_at_fermi_level_with_spin_orbit_per_eV_per_atom": 0.28, "dimensions_of_bonding": 3, "is_polar": false, "nearest_neighbours_Å": {"Al–Al": 2.71, "Ta–Al": 2.72}, "neighbours": {"Ta": "10 Al at 2.72 to 2.91 Å and 2 Ta at 2.95 Å [cuboctahedron]", "Al1": "6 Ta (4 at 2.72 and 2 at 2.90 Å) and 6 Al (2 at 2.75, 2 at 2.97 and 2 at 3.01 Å) [cuboctahedron]", "Al2": "8 Al (4 at 2.71, 2 at 2.97 and 2 at 3.01 Å) and 4 Ta (2 at 2.87 and 2 at 2.91 Å) [cuboctahedron]"}, "lowest_mixture_of_other_formulas": [{"formula": "TaAl3", "space_group": "I4/mmm", "share_of_atoms": 0.8, "formation_energy_eV_per_atom": -0.369, "structure_is_from": "the Materials Project"}, {"formula": "Ta2Al", "space_group": "P4_2/mnm", "share_of_atoms": 0.2, "formation_energy_eV_per_atom": -0.302, "structure_is_from": "the Materials Project"}], "energy_above_that_mixture_meV_per_atom": 63}, "notes_on_the_results": {"notes": ["Another structure of this formula, one from Alexandria in space group Pnma, lies 22 meV per atom below the crystal. That structure has a formation energy of −0.315 eV per atom and 16.0 Å³ per atom, and is listed with 12 atoms in its primitive cell. On its own mesh of k-points, that structure's gap is zero in r²SCAN.", "No lower state came from starting with parallel spins."]}, "run_times": {"relaxation_and_ground_state": ["The learned potential PET-MAD, first guess at the structure, which DFT may not use (6 atoms): 11 s on 4 vCPUs (AMD EPYC).", "r²SCAN single point, 5 runs (6 atoms): from 6 s (120 k-points, spin-polarised) to 10 s (336 k-points, spin-polarised, light settings) on 4 vCPUs, summing to 40 s.", "r²SCAN relaxation (6 atoms, 400 k-points, 6 steps): 15 s on 4 vCPUs (AMD EPYC).", "r²SCAN single point with band energies (6 atoms, 480 k-points, bands at 364 k-points): 5 s on 16 vCPUs (AMD EPYC).", "r²SCAN single point with density of states (6 atoms, 256 k-points, 2,048-point k-mesh for the density of states): 12 s on 4 vCPUs (AMD EPYC).", "r²SCAN+SOC single point with density of states (6 atoms, 256 k-points, 2,048-point k-mesh for the density of states): 13 s on 16 vCPUs (AMD EPYC).", "Together these used 10 vCPU-minutes."]}}